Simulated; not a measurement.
{"formula": "Ca8AsP3Br4", "space_group": "R-3m", "property": "refractive index and optical absorption", "method": {"name": "r²SCAN+rVV10 by independent particles, moved to HSE06's gap, without excitons, local fields, phonons or spin–orbit coupling", "program": "dft", "known_error": "In our tests on 54 crystals with direct gaps over 1.2 eV, it missed the refractive index measured below the gap by 3% on average, while Abbe numbers were about a quarter too high, and absorption near the edge was often only half the measured."}, "notes": ["The onsets share the error of HSE06's gap. In our tests on 150 semiconductors to which it gave 1 to 4 eV, HSE06 missed the measured gap by 0.3 eV on average, and was up to about 1 eV too narrow in ionic ones.", "The remaining notes are on the crystal's structure and ground state.", "The gap in r²SCAN+rVV10 is typically 20 to 30% too narrow, by our tests."], "structure": {"cell": {"a": 8.455, "c": 20.892}, "sites": [["Ca", "6c", 0, 0, 0.2648], ["Ca", "18h", 0.1648, 0.8352, 0.5977], ["As", "3a", 0, 0, 0], ["P", "9e", 0.5, 0, 0], ["Br", "3b", 0, 0, 0.5], ["Br", "9d", 0.5, 0, 0.5]], "relaxed_in": "r²SCAN+rVV10", "starting_structure": "a calculated one from the Alexandria database"}, "values": {"refractive_index_at_long_wavelengths": 2.31, "electronic_permittivity": 5.34, "refractive_index_at_589_nm": 2.54, "refractive_index_at_589_nm_by_polarisation": {"across c": 2.58, "along c": 2.46}, "birefringence_at_long_wavelengths": 0.041, "birefringence_at_589_nm": 0.116, "abbe_number": null, "onset_of_direct_absorption_at_1_per_μm_eV": 2.56, "onset_above_band_gap_eV": 0.34, "onset_of_direct_absorption_at_10_per_μm_eV": 2.85, "direct_absorption_at_589_nm_per_μm": 0, "efficiency_of_an_ideal_solar_cell_0.5_μm_thick_by_direct_absorption_percent": 11.2}, "ground_state": {"method": "r²SCAN+rVV10", "program": "dft", "energy_above_hull_meV_per_atom": 4, "magnetic_order": "none"}, "notes_on_the_results": {"notes": ["Every transition is moved up by 0.46 eV, which makes the least direct gap 2.22 eV, as in HSE06. That is also its band gap. The calculated cell is nearly 4 copies of a smaller one, whose bands it folds together, so the least direct gap here may be an indirect gap of that smaller cell.", "The transition across r²SCAN+rVV10's least direct gap, at Γ in this cell's folded zone, is weak: its Kane energy 2|p|²/m is 0.06 eV, as a mean over polarisations (0.10 across c and 0.00 along c). Several states lie at each end, and the Kane energy is summed over those at one end. The first transition at that point whose mean Kane energy is 1 eV or more lies 0.35 eV higher.", "Direct absorption that is under 1 per μm, but can still matter in a thick piece, begins at the least direct gap of 2.22 eV.", "Some polarisation reaches 1 per μm at 2.54 eV, and at 2.75 eV all of them do, a spread of 0.20 eV. By axis, it is first reached at 2.54 eV across c and 2.75 eV along c.", "Up to 9 eV, the mean ε₂, smoothed by 0.1 eV, has peaks of 7.3 at 4.5 eV, 6.3 at 6.9 eV and 4.6 at 8.2 eV.", "The mean index rises by 0.3408 from 656 to 486 nm, for an Abbe number of 4.5, which doesn't count, since the crystal absorbs at or near those wavelengths.", "Sunlight (AM1.5G) offers 10.3 mA/cm² above the band gap of 2.22 eV, of which a film 500 nm thick on a mirror, with no reflection at its front, absorbs 6.4. With only the radiative loss of a perfect absorber with that gap, a film's efficiency would be 11.2%."]}, "run_times": {"this_property": ["HSE06 single point with band energies (16 atoms, 3×3×3 k-mesh, bands at 3 k-points): 37 s on 16 vCPUs (Intel Xeon).", "r²SCAN+rVV10 single point with independent-particle optics (16 atoms, 50 k-points, 187 bands, k·p interpolation between the k-points): 61 s on 4 vCPUs (AMD EPYC).", "r²SCAN+rVV10 single point with independent-particle optics (16 atoms, 50 k-points, 1 k-point for the optics, 69 empty bands): 52 s on 4 vCPUs (Intel Xeon).", "Together these used 17 vCPU-minutes."]}}